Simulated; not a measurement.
{"formula": "V3MoFe2", "space_group": "Cmmm", "property": "Bader charges", "method": {"name": "r²SCAN, with Bader's analysis of the density", "program": "our DFT code", "known_error": "In our tests on over 100 crystals, our DFT code's and VASP's mean charges of an element differed by 0.01 e in the median, and by about 0.3 e at most, in perchlorates, where our DFT code's match a calculation with all the electrons."}, "notes": ["Sites are numbered by element in the order of the structure's list, and are given only where an element's atoms differ by 0.05 e or more.", "A Bader charge is not an oxidation state: in a salt it's usually smaller, and in an alloy it also counts how the atoms share the space.", "Our own script averages the atoms' charges, and gives any maximum of the density on a bond between two like atoms of a non-metal or metalloid to those atoms.", "Electrons between the atoms, as in an electride, count as an atom's unless the density has a maximum there.", "The remaining notes are on the crystal's structure and ground state.", "r²SCAN puts the magnetic metals Cr, Fe and Co too low in energy beside many of their compounds, so one that has been made can seem unstable, most of all where that element is among its competing phases.", "r²SCAN can give a metal moments that are too large, or that the real one lacks, and can choose the wrong order."], "values": {"mean_charges_e": {"V": 0.75, "Mo": -0.73, "Fe": -0.75}, "charges_of_unlike_sites_e": {"Fe1": -0.7, "Fe2": -0.81, "Fe3": -0.75}, "mean_basin_volumes_Å3": {"V": 10.8, "Mo": 17.7, "Fe": 14.8}}, "structure": {"cell": {"a": 4.231, "b": 12.687, "c": 5.922}, "sites": [["V", "4k", 0, 0, 0.2552], ["V", "8n", 0, 0.3345, 0.2543], ["Mo", "4i", 0, 0.1635, 0], ["Fe", "2b", 0.5, 0, 0], ["Fe", "2c", 0.5, 0, 0.5], ["Fe", "4j", 0, 0.1665, 0.5]], "relaxed_in": "r²SCAN", "starting_structure": "a calculated one from the Alexandria database"}, "ground_state": {"method": "r²SCAN", "program": "our DFT code", "energy_above_hull_meV_per_atom": 46, "magnetic_order": "ferrimagnetic"}, "run_times": {"this_property": ["Our DFT code, r²SCAN single point with Bader charges (12 atoms, 540 k-points, spin-polarised): 50 s on 16 vCPUs (AMD EPYC)."]}}